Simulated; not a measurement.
{"reaction": "BBr3 + HF → BFBr2 + HBr", "what": "Exchange of Br in boron tribromide with HF, in the gas", "about": "Each species is calculated as one uncharged molecule in vacuum, in its lowest form found, whatever its form in a real solid, liquid or vapour. Molecules are chosen to fill series, and some have never been made.", "series": ["Exchange of Br in MBr3 with HF, in the gas", "Exchange of X in BX3 with HF, in the gas", "Exchange of Br in BBr3 with a co-reactant, in the gas"], "method": {"program": "The DFT code, in Gaussian basis sets, with all electrons and scalar relativity (X2C).", "structures": "Shapes, conformers and spins were searched with the learned potential OrbMol-v2. The lowest few of each spin were then relaxed in PBE0-D3(BJ), which also gave the harmonic vibrations. That used x2c-TZVPPall on C and H, and the energies' basis on other atoms.", "energies": "Single points on those structures, each with a search for lower electronic states, in x2c-TZVPPall (quadruple zeta from K on) with added diffuse functions, and with no counterpoise correction. Open shells are unrestricted, and so is a singlet where that lowers it. Each species has the spin that is lowest in ωB97M-V, which is the main method. ωB97M(2) is a double hybrid.", "CCSD(T)": "On restricted Hartree–Fock orbitals, in x2c-TZVPPall, plus MP2's change on going to x2c-QZVPPall with added diffuse functions. Hf to Hg instead have cc-pwCVTZ-PP and cc-pwCVQZ-PP, with core potentials. The valence is correlated, with any shells just under it, and the rest is frozen. It isn't extrapolated to a complete basis.", "thermal_terms": "An ideal gas at 1 bar, of rigid rotors with PBE0-D3(BJ)'s unscaled harmonic vibrations. The entropy of modes under about 100 cm⁻¹ is damped by Grimme's formula. Only one conformer counts, so entropies and free energies of floppy molecules are rough. All the methods share these terms, and the spin–orbit shift.", "charges_and_bond_orders": "Intrinsic charges and spin populations come from the DFT code's own form of intrinsic atomic orbitals, and bond orders are Wiberg–Mayer indices in similar orbitals.", "spin_orbit_coupling": "Only degenerate radicals' first-order lowering is counted, from their PBE0 orbitals, or for a free atom from the DFT code's built-in PBE atom."}, "check_against_measurements": "On 30 measured exchange enthalpies (nearly all the mean, per ligand, of replacing all of a centre's halides, methyls or hydrides with HF or water), ωB97M-V is off by a mean of 5 kJ/mol (11%), and passes the marks that were set beforehand. Its changes between like molecules are 19% off, and 58 of the 58 clear ones have the right sign. The other methods' mean errors are PBE0-D3(BJ) 15% on 32, r²SCAN-D4 10% on 32, ωB97M(2) 9.7%, CCSD(T) 7.6%. Cases that the two ωB97M functionals were probably fitted to don't count for those.", "check_of_the_search": "Of 139 random reactions that were searched again, with 2.5 times the effort and other random starts, 0 of 263 species and 2 of 32 saddles came out over 4 kJ/mol lower. The largest fall in a barrier was 41 kJ/mol (13%). The reaction enthalpies moved by a mean of 0.1 kJ/mol (0.04%). That leaves out 1 whose repeat hadn't ended.", "products_less_reactants": {"enthalpy_at_298_K_kJ_per_mol": {"ωB97M-V": -71.8, "PBE0-D3(BJ)": -62.0, "r²SCAN-D4": -71.3, "ωB97M(2)": -66.1, "CCSD(T)": -64.3}, "agreement": "The 5 values agree on its sign. They span 10 kJ/mol, or 14% of ωB97M-V's.", "its_parts_kJ_per_mol": {"ωB97M-V electronic energy": -67.0, "spin–orbit shift": 0.0, "PBE0-D3(BJ) zero-point energy": -3.4, "heating to 298 K": -1.5}, "PBE0-D3(BJ)_entropy_at_298_K_J_per_mol_K": 12, "ωB97M-V_Gibbs_energy_at_1_bar_kJ_per_mol": {"298 K": -75, "500 K": -78, "700 K": -80}, "D3(BJ)_dispersion's_part_of_PBE0's_value_kJ_per_mol": 4.5}, "barrier": {"path": "One step, in the reactant's spin, in which one molecule of the co-reactant binds to the centre, and passes a hydrogen to the leaving ligand's donor atom. No other mechanism was searched, and one may be faster. Any complex of the two reactants isn't calculated here. Where a Lewis acid meets a base such as NH3 or H2O, the barrier from their complex can be higher by 100 kJ/mol or more.", "search": "It's the lowest found in 16 tries with the learned potential OrbMol-v2, refined in PBE0-D3(BJ). It was followed downhill to both sides in PBE0-D3(BJ) too.", "check_against_measurements": "This kind of step is unchecked, as the check had no such case. A check on 9 measured activation energies (of β-hydride elimination from alkyls of B, Al and Ga, and of the decay of SiH4, Si2H6 and GeH4) missed its marks, as only 5 gave a saddle in PBE0. With ωB97M-V added for such saddles, 9 of the same cases give one, and ωB97M-V is off by a mean of 10 kJ/mol (6.3%), and most on Si2H6, whose saddle lies under its products. Its changes between like molecules are 83% off, and too few are clear for a verdict.", "from_the_separate_reactants_to_the_saddle_without_tunnelling": {"enthalpy_at_298_K_kJ_per_mol": {"ωB97M-V": 51.3, "PBE0-D3(BJ)": 48.5, "r²SCAN-D4": 40.0, "ωB97M(2)": 59.8, "CCSD(T)": 63.2}, "agreement": "The 5 values agree on its sign. They span 23 kJ/mol, or 45% of ωB97M-V's.", "its_parts_kJ_per_mol": {"ωB97M-V electronic energy": 60.9, "spin–orbit shift": 0.0, "PBE0-D3(BJ) zero-point energy": -4.5, "heating to 298 K": -5.1}, "PBE0-D3(BJ)_entropy_at_298_K_J_per_mol_K": -135, "ωB97M-V_Gibbs_energy_at_1_bar_kJ_per_mol": {"298 K": 91, "500 K": 119, "700 K": 147}, "D3(BJ)_dispersion's_part_of_PBE0's_value_kJ_per_mol": -5.1}, "saddle_in_PBE0-D3(BJ)": {"imaginary_wavenumber_cm⁻¹": 876, "breaking": [{"bond": "F–H", "length_Å": 1.16, "order": 0.34}, {"bond": "B–Br", "length_Å": 2.195, "order": 0.68}], "forming": [{"bond": "Br–H", "length_Å": 1.695, "order": 0.48}, {"bond": "B–F", "length_Å": 1.526, "order": 0.58}], "moving_hydrogen's_intrinsic_charge_e": 0.37, "centre's_intrinsic_charge_e": 0.14, "atoms_Å": "B 0.000 0.000 0.000; Br 0.313 -1.863 0.353; Br -0.917 1.010 1.720; Br 1.393 1.062 -0.790; F -1.322 0.200 -0.736; H -1.685 0.715 0.238"}}, "rates": {"method": "Transition-state theory for this one path, with no tunnelling or recrossing, for a free precursor molecule in 100 Pa of the co-reactant. It's capped where the step or its reverse would outrun the collisions of hard spheres 5 Å across. Where the two bind by over about 90 kJ/mol, most of the precursor can be held as their complex, and reacts more slowly than this. It's the forward rate alone, in the high-pressure limit, so a small molecule at a reactor's pressure can be far slower, and a surface far faster. The rates aren't checked against measurements, and an error of 10 kJ/mol changes one 8-fold at 300 °C. The methods share their entropies, whose error can be tenfold too, and isn't in the spread.", "200 °C": {"log10_of_the_rate_per_s": {"ωB97M-V": -2.8, "PBE0-D3(BJ)": -2.4, "r²SCAN-D4": -1.5, "ωB97M(2)": -3.7, "CCSD(T)": -4.1}, "spread_across_methods_in_powers_of_ten": 2.6, "in_ωB97M-V": {"set_by": "the saddle", "ΔH_kJ_per_mol": 51, "log10_of_the_prefactor_of_exp(−ΔH/RT)_per_s": 2.8}}, "300 °C": {"log10_of_the_rate_per_s": {"ωB97M-V": -1.7, "PBE0-D3(BJ)": -1.5, "r²SCAN-D4": -0.7, "ωB97M(2)": -2.5, "CCSD(T)": -2.8}, "spread_across_methods_in_powers_of_ten": 2.1, "in_ωB97M-V": {"set_by": "the saddle", "ΔH_kJ_per_mol": 51, "log10_of_the_prefactor_of_exp(−ΔH/RT)_per_s": 2.9}}, "400 °C": {"log10_of_the_rate_per_s": {"ωB97M-V": -1.0, "PBE0-D3(BJ)": -0.8, "r²SCAN-D4": -0.1, "ωB97M(2)": -1.6, "CCSD(T)": -1.9}, "spread_across_methods_in_powers_of_ten": 1.8, "in_ωB97M-V": {"set_by": "the saddle", "ΔH_kJ_per_mol": 51, "log10_of_the_prefactor_of_exp(−ΔH/RT)_per_s": 3.0}}}, "species": [{"species": "BBr3", "name": "boron tribromide", "formula": "BBr3", "spin": "singlet", "starts_relaxed": {"by the learned potential": 16, "by DFT, until clearly higher": 3}, "in_PBE0-D3(BJ)": {"bonds_to_the_centre": [{"ligand": "Br", "count": 3, "distances_Å": {"B–Br": 1.894}, "bond_order": 1.24, "relaxed_force_constant_N_per_m": 291, "ligand's_intrinsic_charge_e": 0.02}], "angles_degrees": {"Br–B–Br": [120]}, "centre's_charge_e": {"intrinsic": -0.05, "Bader": 1.67}, "dipole_moment_D": 0.0, "highest_filled_level_eV": -8.27, "orbital_gap_eV": 6.2, "zero_point_energy_kJ_per_mol": 15.8, "entropy_at_298_K_J_per_mol_K": 324, "strongest_harmonic_infrared_bands_[cm⁻¹,km/mol]": [[834, 570]], "atoms_Å": "B 0.000 0.000 0.000; Br 0.045 -1.893 -0.015; Br -1.156 0.911 1.192; Br 1.111 0.983 -1.178"}}, {"species": "HF", "name": "hydrogen fluoride", "formula": "HF", "smiles": "F", "spin": "singlet"}, {"species": "BFBr2", "name": "dibromofluoroborane", "formula": "BBr2F", "spin": "singlet", "starts_relaxed": {"by the learned potential": 16, "by DFT, until clearly higher": 3}, "in_PBE0-D3(BJ)": {"bonds_to_the_centre": [{"ligand": "F", "count": 1, "distances_Å": {"B–F": 1.308}, "bond_order": 1.0, "relaxed_force_constant_N_per_m": 699, "ligand's_intrinsic_charge_e": -0.31}, {"ligand": "Br", "count": 2, "distances_Å": {"B–Br": 1.898}, "bond_order": 1.22, "relaxed_force_constant_N_per_m": 295, "ligand's_intrinsic_charge_e": -0.02}], "angles_degrees": {"Br–B–Br": [122], "Br–B–F": [119]}, "centre's_charge_e": {"intrinsic": 0.35, "Bader": 1.98}, "dipole_moment_D": 0.35, "highest_filled_level_eV": -8.6, "orbital_gap_eV": 7.25, "zero_point_energy_kJ_per_mol": 21.3, "entropy_at_298_K_J_per_mol_K": 311, "strongest_harmonic_infrared_bands_[cm⁻¹,km/mol]": [[301, 3], [421, 2], [471, 8], [873, 456], [1331, 287]], "atoms_Å": "B 0.000 0.000 0.000; F 0.201 0.769 -1.038; Br 1.408 -0.259 1.246; Br -1.693 -0.829 0.222"}}, {"species": "HBr", "name": "hydrogen bromide", "formula": "HBr", "smiles": "Br", "spin": "singlet"}], "run_times": ["search over shapes, conformers and spins, with the learned potential OrbMol-v2, 4 runs (2 to 4 atoms): 10 to 17 s each on 4 vCPUs (AMD EPYC).", "PBE0-D3(BJ) relaxations and vibrations, in the DFT code, 4 runs (2 to 4 atoms): 4 to 361 s each on 4 vCPUs (AMD EPYC).", "single points in four functionals, with PBE0's charges and bond orders, in the DFT code, 5 runs (2 to 6 atoms): 9 to 104 s each on 4 vCPUs (AMD EPYC).", "CCSD(T) in a triple-zeta basis, and MP2 in a quadruple-zeta one, in the DFT code, 2 runs (4 atoms): 19 to 27 s each on 8 vCPUs (AMD EPYC).", "CCSD(T) in a triple-zeta basis, and MP2 in a quadruple-zeta one, in the DFT code, 2 runs (2 atoms): 3 s each on 4 vCPUs (AMD EPYC).", "search for the saddle point, with the learned potential OrbMol-v2 (6 atoms): 41 s on 4 vCPUs (AMD EPYC).", "PBE0-D3(BJ) saddle search and vibrations, in the DFT code (6 atoms): 632 s on 4 vCPUs (AMD EPYC).", "CCSD(T) in a triple-zeta basis, and MP2 in a quadruple-zeta one, in the DFT code (6 atoms): 48 s on 16 vCPUs (AMD EPYC)."]}